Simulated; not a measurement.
{"material": "amorphous SiO₂/largely crystalline HfO₂ with an oxide layer of 75% Ti and 25% Y", "family": "dipole layers between amorphous silica and largely crystalline hafnia", "design": {"dopant": "Ti", "codopant": "Y", "share": 25}, "added_cations_1e14_per_cm2": {"Ti": 5.44, "Y": 1.81}, "method": "Learned potentials made this structure. NEP89 quenched the two films, and PET-MAD relaxed them, and then, with every mass set to 25 u, melted the middle of the stack at 5000 K, held it at 3200 K for 4.5 ps, cooled it to 1400 K in 9 ps and then to 100 K, and relaxed it. r²SCAN at 500 eV (PAW, Γ point, dipole correction) then relaxed it for up to 12 steps, towards 0.12 eV/Å. Atoms tagged 0 stayed where the potentials put them, and those tagged 2 moved as one body. The undoped stacks' and crystalline oxides' values were calculated beforehand in the DFT code, with the same PAW files. A threshold shift is the vacuum step of a blank, which is the same stack with a layer of HfO₂, less this stack's.", "check_against_measurements": "This method missed its check: for six elements, differences between mean shifts were 0.32 V off, where 0.25 was allowed and predicting no change gives 0.44. That supports a large change's direction, and not its size. The other quantities are unchecked. Measured with Ti alone, in other stacks: about +0.25 V for 1 nm of its oxide (Maeng et al., Applied Physics Letters 96, 082905, 2010). Measured with Y alone, in other stacks: −0.14 V for 0.1 nm of its oxide, and −0.22 V for 0.7 nm (Zheng et al., IEEE Transactions on Electron Devices, 2022).", "limits": "There is no silicon channel, gate metal or fixed charge, and the layer was put at the interface by hand. The potentials have no explicit long-range electrostatics. PET-MAD's energies favour large dipoles more than r²SCAN's do, so it probably exaggerates differences between layers. The slab's free faces can set its gap. The melt's height is fixed by an assumed volume for each oxide, which the added thickness mostly repeats.", "note": "This is one small glass. Its step scatters from glass to glass by 0.6 to 1.2 V, depending on the layer, so only the mean of many is a prediction. A state's shares are as the DFT code divides it among the atoms, and another division would give other shares.", "zero_of_the_shifts": "The blank only adds HfO₂ to HfO₂, which should shift nothing, yet its vacuum step lies 0.26 ± 0.05 V from that of the stack with no layer, for an unknown cause. So the zero of these shifts is unsure by about that much, and those from the blank were mostly more negative than the measured ones. This layer's mean shift is negative from the blank and positive from the stack with no layer, so the calculation doesn't show which way it moves a threshold.", "threshold_shift_of_all_cells_V": {"mean": -0.105, "standard_error": 0.063, "cells": 127, "mean_from_the_stack_with_no_layer": 0.158}, "r2SCAN": {"vacuum_step_hafnia_less_silica_eV": -0.979, "slab_gap_eV": 2.994, "highest_filled_state_shares": {"O": 0.95, "Si": 0.0, "Hf": 0.05, "Ti": 0.0, "Y": 0.0}, "lowest_empty_state_shares": {"O": 0.18, "Si": 0.0, "Hf": 0.02, "Ti": 0.79, "Y": 0.0}, "threshold_shift_V": -0.948, "largest_force_left_eV_per_angstrom": 0.071, "dopants": {"Ti": {"effective_coordination_number": 4.47, "oxygen_bond_angstrom": 1.886, "share_of_its_oxygens_on_Si": 0.16, "share_of_its_oxygens_on_Hf": 0.72}, "Y": {"effective_coordination_number": 5.17, "oxygen_bond_angstrom": 2.274, "share_of_its_oxygens_on_Si": 0.2, "share_of_its_oxygens_on_Hf": 0.6}}, "Si_O_Si_bridges": 45, "oxygens_on_one_Si": 6, "O_O_bonds": 0}, "structure_from_the_learned_potentials": {"cell_angstrom": [10.5, 10.5, 29.0], "elements": "O O O O Si O O Si Si Si O O Si O O O O Si Si O O O O O Si Si O Si O O O O O Si Si Si O Si Si Si Si O O O O O O Si O O O O O O O O O O Si Si Si O O Si O O Si O O O Si O O O O O Hf O O Hf O O O O Hf O O O O O O O Hf O Hf O Hf O O Hf O O Hf Hf Hf Hf O Hf Hf O O Hf O O Hf O O O O O O Hf Hf O Hf O O O O O Hf Hf Hf O O Hf O Hf O O Hf O O O Ti Ti O Y O O O Ti O O O O Ti O O O Ti O O O O Y Ti", "tags": "10110100000110001001000101100101011111111000110110010101111011101001000121111222212212211111221112221112111221121212212121112112121222221221122211111111111111111111111", "positions_angstrom": [[1.425, 8.252, 9.88], [8.428, 9.501, 7.373], [1.182, 2.322, 9.634], [1.419, 5.992, 12.743], [6.46, 1.243, 5.896], [8.175, 10.18, 12.002], [7.334, 5.438, 5.613], [0.918, 10.482, 6.41], [5.293, 10.36, 8.141], [8.407, 6.592, 6.072], [3.147, 2.494, 5.979], [10.015, 6.893, 14.145], [7.546, 8.842, 11.298], [2.041, 4.934, 5.95], [6.105, 4.55, 7.863], [6.341, 0.931, 7.489], [4.936, 10.192, 9.682], [0.314, 2.493, 8.223], [7.405, 8.448, 8.068], [1.201, 8.715, 12.897], [0.814, 1.424, 7.133], [8.409, 8.034, 5.241], [5.873, 8.886, 7.68], [4.791, 4.954, 10.288], [0.693, 5.272, 6.817], [4.916, 10.012, 11.269], [5.365, 1.016, 11.733], [3.574, 0.929, 6.025], [9.287, 2.164, 8.616], [5.18, 2.578, 9.443], [3.861, 0.274, 7.5], [3.5, 9.639, 11.909], [2.281, 0.068, 5.512], [0.238, 9.111, 9.044], [1.039, 7.268, 13.656], [0.404, 5.031, 11.901], [3.738, 4.023, 16.122], [0.65, 6.846, 9.413], [8.996, 1.204, 9.905], [8.065, 6.132, 12.532], [2.188, 10.045, 12.766], [7.872, 6.982, 7.564], [10.147, 10.115, 5.462], [5.003, 0.852, 5.226], [5.963, 8.877, 11.745], [9.824, 7.741, 9.033], [0.218, 3.897, 7.482], [6.117, 2.002, 10.648], [1.025, 4.51, 15.735], [9.927, 5.966, 6.046], [1.153, 6.205, 8.045], [9.757, 7.859, 16.398], [7.592, 0.254, 5.236], [1.676, 7.339, 15.145], [3.555, 4.084, 7.99], [7.391, 1.201, 10.038], [8.416, 7.649, 11.986], [4.676, 4.414, 12.968], [0.785, 2.107, 11.229], [6.264, 4.364, 6.231], [5.624, 4.628, 11.682], [9.901, 10.339, 9.672], [0.504, 5.603, 10.395], [4.898, 4.13, 8.904], [9.673, 1.857, 11.237], [6.743, 2.852, 5.782], [3.355, 4.049, 6.364], [0.999, 3.524, 11.995], [0.94, 9.397, 7.614], [4.732, 4.597, 5.676], [8.635, 9.6, 5.764], [7.499, 8.694, 9.687], [4.598, 9.621, 21.958], [3.076, 6.14, 18.039], [0.284, 2.892, 18.038], [5.419, 2.939, 18.822], [9.672, 4.563, 18.51], [7.367, 0.875, 23.718], [2.069, 9.619, 21.752], [0.827, 2.621, 23.34], [7.367, 7.877, 23.73], [0.695, 9.517, 17.931], [7.367, 4.37, 23.724], [4.924, 4.375, 23.766], [1.763, 2.764, 16.221], [4.923, 7.869, 23.769], [4.602, 2.623, 21.953], [8.612, 8.143, 20.164], [8.532, 0.915, 20.083], [8.431, 4.0, 19.957], [3.222, 4.339, 19.939], [6.947, 9.558, 14.45], [6.072, 2.622, 23.347], [9.845, 9.621, 21.961], [4.256, 4.415, 18.038], [5.587, 5.908, 18.002], [7.198, 2.429, 19.656], [4.925, 0.874, 23.769], [7.318, 6.13, 21.769], [6.07, 9.621, 23.35], [2.634, 2.46, 14.448], [3.267, 7.894, 19.985], [9.906, 0.882, 18.084], [0.822, 6.122, 23.343], [1.748, 2.704, 19.678], [1.986, 9.66, 19.61], [0.665, 4.516, 19.92], [3.484, 7.872, 22.238], [6.066, 6.122, 23.35], [0.434, 6.178, 17.956], [7.572, 6.31, 14.046], [8.731, 7.873, 22.251], [0.551, 1.093, 16.308], [7.317, 9.623, 21.765], [9.718, 7.948, 18.496], [4.601, 6.124, 21.95], [10.179, 4.375, 23.771], [8.096, 2.098, 17.769], [2.12, 7.875, 23.716], [3.517, 9.901, 18.249], [9.847, 6.125, 21.957], [1.877, 6.204, 19.646], [7.329, 9.608, 19.666], [3.206, 1.02, 20.127], [3.487, 4.373, 22.235], [4.376, 8.458, 16.219], [5.978, 8.493, 18.915], [2.074, 2.624, 21.752], [9.089, 5.08, 16.432], [2.12, 4.369, 23.709], [4.418, 7.799, 18.042], [3.489, 0.872, 22.235], [8.735, 4.374, 22.25], [10.18, 0.873, 23.769], [9.85, 2.625, 21.957], [0.825, 9.619, 23.342], [0.758, 7.913, 19.846], [8.737, 0.873, 22.247], [2.12, 0.87, 23.706], [5.91, 0.678, 19.728], [8.312, 7.955, 14.912], [2.071, 6.128, 21.756], [10.178, 7.87, 23.774], [7.322, 2.628, 21.763], [0.121, 6.034, 15.976], [8.212, 0.211, 13.815], [6.738, 5.78, 11.691], [0.955, 9.464, 15.725], [8.635, 9.736, 18.066], [8.368, 6.232, 18.462], [9.539, 9.732, 14.5], [7.245, 5.808, 17.07], [7.094, 7.398, 16.359], [1.5, 0.838, 11.998], [9.32, 5.114, 12.279], [2.914, 2.457, 17.965], [4.506, 1.017, 18.614], [0.716, 0.894, 19.64], [6.57, 4.004, 16.433], [5.381, 2.043, 14.749], [6.809, 2.255, 16.207], [6.55, 3.285, 11.506], [5.51, 0.903, 16.978], [2.657, 10.25, 14.314], [7.988, 1.678, 14.912], [4.834, 10.178, 15.186], [4.194, 3.35, 14.452]]}, "structure_after_r2SCAN": {"cell_angstrom": [10.5, 10.5, 29.0], "elements": "O O O O Si O O Si Si Si O O Si O O O O Si Si O O O O O Si Si O Si O O O O O Si Si Si O Si Si Si Si O O O O O O Si O O O O O O O O O O Si Si Si O O Si O O Si O O O Si O O O O O Hf O O Hf O O O O Hf O O O O O O O Hf O Hf O Hf O O Hf O O Hf Hf Hf Hf O Hf Hf O O Hf O O Hf O O O O O O Hf Hf O Hf O O O O O Hf Hf Hf O O Hf O Hf O O Hf O O O Ti Ti O Y O O O Ti O O O O Ti O O O Ti O O O O Y Ti", "tags": "10110100000110001001000101100101011111111000110110010101111011101001000121111222212212211111221112221112111221121212212121112112121222221221122211111111111111111111111", "positions_angstrom": [[1.402, 8.271, 9.874], [8.428, 9.501, 7.373], [1.192, 2.46, 9.623], [1.408, 6.283, 12.689], [6.46, 1.243, 5.896], [8.219, 10.367, 11.888], [7.334, 5.438, 5.613], [0.918, 10.482, 6.41], [5.293, 10.36, 8.141], [8.407, 6.592, 6.072], [3.147, 2.494, 5.979], [10.065, 7.31, 14.083], [7.591, 8.994, 11.271], [2.041, 4.934, 5.95], [6.105, 4.55, 7.863], [6.341, 0.931, 7.489], [5.002, 10.277, 9.695], [0.314, 2.493, 8.223], [7.405, 8.448, 8.068], [1.228, 9.051, 12.784], [0.814, 1.424, 7.133], [8.409, 8.034, 5.241], [5.873, 8.886, 7.68], [4.87, 5.082, 10.208], [0.693, 5.272, 6.817], [4.98, 10.116, 11.278], [5.427, 1.112, 11.777], [3.574, 0.929, 6.025], [9.287, 2.164, 8.616], [5.137, 2.617, 9.5], [3.861, 0.274, 7.5], [3.537, 9.782, 11.855], [2.281, 0.068, 5.512], [0.23, 9.15, 9.048], [1.084, 7.62, 13.552], [0.386, 5.242, 11.947], [3.839, 4.594, 16.018], [0.617, 6.887, 9.384], [9.009, 1.254, 9.948], [8.098, 6.364, 12.606], [2.273, 10.319, 12.699], [7.872, 6.982, 7.564], [10.147, 10.115, 5.462], [5.003, 0.852, 5.226], [6.021, 8.988, 11.766], [9.805, 7.791, 8.988], [0.218, 3.897, 7.482], [6.134, 2.123, 10.687], [1.13, 5.018, 15.63], [9.927, 5.966, 6.046], [1.153, 6.205, 8.045], [9.872, 8.42, 16.281], [7.592, 0.254, 5.236], [1.744, 7.762, 15.03], [3.555, 4.084, 7.99], [7.401, 1.362, 10.04], [8.486, 7.838, 11.976], [4.657, 4.78, 12.861], [0.807, 2.32, 11.216], [6.264, 4.364, 6.231], [5.674, 4.832, 11.62], [9.929, 10.393, 9.696], [0.388, 5.693, 10.403], [4.898, 4.13, 8.904], [9.708, 1.97, 11.25], [6.743, 2.852, 5.782], [3.355, 4.049, 6.364], [0.975, 3.728, 12.009], [0.94, 9.397, 7.614], [4.732, 4.597, 5.676], [8.635, 9.6, 5.764], [7.504, 8.76, 9.673], [4.749, 10.253, 21.853], [3.206, 6.733, 17.936], [0.416, 3.465, 17.956], [5.554, 3.554, 18.721], [9.812, 5.139, 18.43], [7.518, 1.507, 23.612], [2.22, 10.251, 21.646], [0.978, 3.253, 23.235], [7.517, 8.509, 23.624], [0.817, 10.082, 17.836], [7.517, 5.002, 23.619], [5.074, 5.007, 23.661], [1.84, 3.278, 16.164], [5.074, 8.501, 23.664], [4.753, 3.255, 21.848], [8.752, 8.756, 20.053], [8.689, 1.536, 19.968], [8.561, 4.608, 19.855], [3.361, 4.941, 19.831], [7.046, 10.046, 14.356], [6.222, 3.254, 23.241], [9.996, 10.253, 21.856], [4.37, 5.002, 17.924], [5.709, 6.485, 17.869], [7.329, 3.038, 19.553], [5.076, 1.506, 23.664], [7.469, 6.762, 21.663], [6.221, 10.253, 23.244], [2.764, 2.837, 14.461], [3.413, 8.505, 19.87], [10.024, 1.453, 18.011], [0.972, 6.754, 23.237], [1.889, 3.301, 19.596], [2.126, 10.256, 19.503], [0.803, 5.115, 19.831], [3.634, 8.504, 22.132], [6.217, 6.754, 23.244], [0.565, 6.762, 17.868], [7.601, 6.698, 14.094], [8.882, 8.505, 22.146], [0.644, 1.616, 16.22], [7.467, 10.255, 21.659], [9.844, 8.532, 18.394], [4.751, 6.756, 21.844], [10.33, 5.007, 23.666], [8.225, 2.686, 17.665], [2.271, 8.507, 23.61], [3.65, 10.52, 18.152], [9.998, 6.757, 21.851], [2.015, 6.806, 19.548], [7.469, 10.22, 19.566], [3.358, 1.647, 20.028], [3.637, 5.005, 22.129], [4.498, 9.029, 16.149], [6.116, 9.098, 18.842], [2.224, 3.256, 21.646], [9.216, 5.617, 16.373], [2.271, 5.001, 23.604], [4.575, 8.372, 17.962], [3.639, 1.504, 22.13], [8.885, 5.006, 22.144], [10.331, 1.505, 23.664], [10.0, 3.257, 21.852], [0.976, 10.251, 23.236], [0.896, 8.506, 19.747], [8.888, 1.505, 22.141], [2.271, 1.502, 23.6], [6.063, 1.298, 19.628], [8.395, 8.428, 14.802], [2.221, 6.76, 21.651], [10.328, 8.502, 23.668], [7.473, 3.26, 21.658], [0.257, 6.552, 15.915], [8.3, 0.668, 13.661], [6.823, 5.938, 11.719], [1.022, 9.965, 15.623], [8.753, 10.323, 17.952], [8.487, 6.807, 18.362], [9.633, 10.215, 14.346], [7.376, 6.366, 16.964], [7.224, 7.99, 16.306], [1.619, 1.114, 11.948], [9.342, 5.315, 12.445], [3.042, 3.042, 17.869], [4.644, 1.628, 18.52], [0.871, 1.482, 19.538], [6.707, 4.546, 16.299], [5.518, 2.559, 14.654], [6.957, 2.797, 16.082], [6.527, 3.434, 11.525], [5.654, 1.486, 16.886], [2.749, 10.596, 14.224], [8.1, 2.138, 14.76], [4.946, 10.73, 15.095], [4.274, 3.813, 14.409]]}, "run_times": ["melt and quench of 2 cells with the learned potential PET-MAD, 64 runs (167 atoms): 3,027 to 7,310 s each on 4 vCPUs (AMD EPYC, Intel Xeon).", "r²SCAN relaxation, 128 runs (167 atoms): 113 to 884 s each on 16 vCPUs (AMD EPYC, Intel Xeon).", "HSE06 single point, 4 runs (167 atoms): 478 to 940 s each on 16 vCPUs (AMD EPYC, Intel Xeon)."]}